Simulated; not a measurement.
{"formula": "Zr2Pt2Ge", "space_group": "P4/mbm", "property": "electric field gradients and quadrupole couplings", "method": {"name": "r²SCAN", "program": "dft", "known_error": "These runs use's own PAW data, which differ from the ground state's."}, "notes": ["The gradients are for atoms at rest. Vzz is the tensor's principal value of largest size. A coupling is the size of eQVzz/h, for the isotope's tabulated quadrupole moment Q (Stone, IAEA, INDC(NDS)-0833, 2021).", "Spin–orbit coupling is left out, which can move the gradients at and beside Pt. In our tests it moved some heavy elements' by next to nothing, and Bi's in Bi₂Se₃ by over half.", "We haven't compared a gradient at Pt with measurement, so the known error doesn't cover it."], "caution": "Some of these results are doubtful; see the notes after them.", "values": {"sites": {"Zr": {"Vzz_1e21_V_per_m2": 9.5, "asymmetry": 0.71, "isotope": "91Zr", "quadrupole_coupling_size_MHz": 40.4, "highest_NQR_line_MHz": 11.2}, "Pt": {"Vzz_1e21_V_per_m2": -16.4, "asymmetry": 0.91, "Vzz_axis": "at right angles to c (towards a neighbouring Pt)"}, "Ge": {"Vzz_1e21_V_per_m2": 1.28, "asymmetry": 0.0, "isotope": "73Ge", "quadrupole_coupling_size_MHz": 6.05, "highest_NQR_line_MHz": 1.01}}}, "structure": {"cell": {"a": 7.365, "c": 3.459}, "sites": [["Zr", "4g", 0.1714, 0.6714, 0], ["Pt", "4h", 0.3695, 0.8695, 0.5], ["Ge", "2b", 0, 0, 0.5]], "relaxed_in": "r²SCAN", "starting_structure": "a guess, made by putting other elements into a known structure and scaling its cell"}, "ground_state": {"method": "r²SCAN", "program": "dft", "energy_above_hull_meV_per_atom": 245, "magnetic_order": "none"}, "notes_on_the_results": {"notes": ["By Löwdin's projections in the DFT code, Pt's d orbitals hold 8.92 electrons, and dxy + dx²−y² − (dxz + dyz)/2 − dz² is +0.04, with z along the axis of Vzz. These counts move charge from anions to cations, so they compare only between sites with like neighbours, and to about 0.03 electron. A positive imbalance makes Vzz more positive, but uneven p orbitals, which aren't counted, often outweigh it.", "The gradient at Pt is what is left of large parts that cancel.", "At Zr and Ge, a coarser mesh of k-points may change the gradient by up to a quarter, or by 0.04 × 10²¹ V/m² where it is small.", "Where the asymmetry is near 1, Vzz's sign and axis say little."]}, "run_times": {"this_property": ["r²SCAN single point with electric field gradients (10 atoms, 2,106 k-points): 57 s on 4 vCPUs (Intel Xeon).", "r²SCAN single point with electric field gradients on a coarser k-mesh as a check (10 atoms, 980 k-points): 83 s on 4 vCPUs (Intel Xeon).", "r²SCAN single point (10 atoms, 448 k-points): 19 s on 4 vCPUs (AMD EPYC).", "Together these used 11 vCPU-minutes."]}}